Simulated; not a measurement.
{"formula": "MnSb3(PO4)6", "space_group": "P1", "property": "surface energy and band edges", "of": {"face": "(0 0 1)", "terminations": ["Sb, with 2 O at 0.30 Å beneath it as cut", "Mn, with 3 O at 0.30 Å beneath it as cut"]}, "method": {"name": "r²SCAN+U (U = 1.7 eV on Mn) on a slab", "program": "dft"}, "notes": ["The cut breaks 5.0 Mn–O (1.93 to 2.10 Å) and 5.0 Sb–O (1.95 to 1.98 Å) bonds per nm², for the two new faces together.", "The slab's two sides differ, so its energy and stress are their means, and any pair of numbers is in the order of the terminations.", "The slab is bare and stoichiometric. A learned potential (PET-OMat) chose its cut and starting positions, from which r²SCAN+U relaxed it, with its middle held.", "The values leave out spin–orbit coupling.", "The remaining notes are on the crystal's structure and ground state.", "In our tests on oxides, the gap in r²SCAN with a U missed measured ones by 0.5 eV on average, and was about as often too wide as too narrow.", "r²SCAN+U can choose the wrong magnetic order, or give one to a crystal that really has none.", "With a U, an order of the d orbitals can distort a crystal far more than it really does."], "caution": "Some of these results are doubtful; see the notes after them.", "values": {"mean_surface_energy_J_per_m2": null, "ionisation_energy_eV": null, "electron_affinity_eV": null}, "structure": {"cell": {"a": 8.253, "b": 8.299, "c": 8.8, "alpha": 62.09, "beta": 89.97, "gamma": 60.62}, "sites": [["Mn", "1a", 0, 0, 0], ["Sb", "1a", 0.2098, 0.5802, 0.6294], ["Sb", "1a", 0.4932, 0.0098, 0.4859], ["Sb", "1a", 0.7017, 0.5938, 0.1119], ["P", "1a", 0.0991, 0.0843, 0.2974], ["P", "1a", 0.3153, 0.0802, 0.8133], ["P", "1a", 0.386, 0.5055, 0.3069], ["P", "1a", 0.5989, 0.514, 0.8068], ["P", "1a", 0.8166, 0.8005, 0.3028], ["P", "1a", 0.8922, 0.7933, 0.813], ["O", "1a", 0.0935, 0.672, 0.7904], ["O", "1a", 0.1304, 0.0386, 0.1496], ["O", "1a", 0.1377, 0.885, 0.4779], ["O", "1a", 0.1758, 0.0106, 0.8551], ["O", "1a", 0.195, 0.6576, 0.1671], ["O", "1a", 0.2357, 0.3023, 0.7931], ["O", "1a", 0.2398, 0.147, 0.3253], ["O", "1a", 0.3453, 0.111, 0.6306], ["O", "1a", 0.3734, 0.479, 0.4925], ["O", "1a", 0.4565, 0.448, 0.7944], ["O", "1a", 0.4884, 0.2739, 0.3373], ["O", "1a", 0.5164, 0.917, 0.9602], ["O", "1a", 0.5233, 0.7293, 0.6225], ["O", "1a", 0.5355, 0.5711, 0.2669], ["O", "1a", 0.559, 0.5715, 0.954], ["O", "1a", 0.6146, 0.9125, 0.329], ["O", "1a", 0.7393, 0.904, 0.637], ["O", "1a", 0.8039, 0.3441, 0.8451], ["O", "1a", 0.835, 0.6287, 0.2656], ["O", "1a", 0.836, 0.9745, 0.1563], ["O", "1a", 0.8671, 0.9613, 0.8509], ["O", "1a", 0.8787, 0.6087, 0.9656], ["O", "1a", 0.8901, 0.2734, 0.2588], ["O", "1a", 0.9721, 0.6595, 0.4864]], "relaxed_in": "r²SCAN+U (U = 1.7 eV on Mn)", "starting_structure": "a calculated one from the Alexandria database", "slab": {"atoms": 102, "thickness_A": 22.3, "surface_cell": {"a": 8.25, "b": 8.3, "gamma": 60.6}}}, "ground_state": {"method": "r²SCAN+U", "program": "dft", "energy_above_hull_meV_per_atom": 0, "magnetic_order": "ferromagnetic", "kind_of_order_is_decided_in_this_method": false}, "notes_on_the_results": {"notes": ["The slab, or the cell that it's set against, may not have kept the crystal's state of spins and orbitals, since the slab has under a quarter of that cell's gap. So its figures are unreliable, and none is given as a value.", "In the slab's middle, the orbitals that have a U started from the crystal's own filling. Near its faces they went on from a thinner slab's, which had started from that too. The free atoms were slightly shaken. Some or all of the outer Mn ions ended in another filling than the crystal's. The outer ions' other fillings weren't searched, and one may lie lower.", "The remaining notes are on the crystal's structure and ground state.", "The crystal's relaxation began in space group R3 with 34 atoms in the primitive cell, and didn't keep that symmetry.", "The magnetic order is undecided, since the lowest states are too close to rank with confidence. The spins lie 8.3 Å or more apart and hardly couple, so they would be paramagnetic at all but the lowest temperatures."], "on_the_method": {"known_error": "None applies, since it gives no value."}}, "run_times": {"this_property": ["The learned potential PET-OMat, first guess at the structure, which DFT may not use (34 atoms): 28 s on 4 vCPUs (AMD EPYC).", "The learned potential PET-OMat, screening and relaxations of candidate slabs, 5 runs: from 2.4 min (at most 96 atoms, 1 face) to 13 min (at most 200 atoms, 6 faces) on 16 vCPUs, summing to 25 min.", "r²SCAN+U single point, 32 runs (spin-polarised): from 27 s (34 atoms, 36 k-points) to 24 min (102 atoms, 49 k-points, cell with vacuum) on 16 vCPUs (AMD EPYC), summing to 4.1 h.", "r²SCAN+U relaxation in a fixed cell, 15 runs (spin-polarised): from 54 s (34 atoms, 36 k-points, 7 steps) to 19 min (102 atoms, 25 k-points, cell with vacuum, 9 steps) on 16 vCPUs (AMD EPYC), summing to 84 min.", "r²SCAN+U single point with band energies, 4 runs (spin-polarised): from 29 s (34 atoms, 3×3×3 k-mesh, bands at 1 k-point) to 21 min (102 atoms, 49 k-points, bands at 20 k-points, cell with vacuum) on 16 vCPUs (AMD EPYC), summing to 44 min.", "HSE06 single point with band energies (34 atoms, 3×3×3 k-mesh, bands at 3 k-points, spin-polarised): 1.7 min on 32 vCPUs (AMD EPYC).", "HSE06 single point (68 atoms, 4 k-points, spin-polarised, cell with vacuum): 55 min on 16 vCPUs (AMD EPYC).", "HSE06 single point, unfinished (68 atoms, 9 k-points, spin-polarised, cell with vacuum): 20 h on 16 vCPUs (AMD EPYC).", "Together these used 442 vCPU-hours.", "These runs were for 7 cuts of its faces together."]}}